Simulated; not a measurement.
{"material": "amorphous Hf₀.₈B₀.₂O₁.₉ on Si", "family": "amorphous insulators on silicon, germanium and other cubic channels", "design": {"channel": "Si", "host": "Hf", "guest": "B", "share": 0.2, "nitrogen": 0}, "what": "one periodic stack of amorphous Hf₀.₈B₀.₂O₁.₉ and Si(001), with two interfaces", "formula": "Hf32B8O92Si88", "method": "A stack is periodic, with two abrupt interfaces on Si(001), and has no native oxide, interlayer, hydrogen or fixed charge. The insulator has just enough extra anions to take the electrons of the faces' cut bonds. The insulator was melted and quenched between the faces by the learned potential PET-MAD, with every mass set to 25 u, under restraints that keep the channel whole, its back bonds free of anions, the anions apart and the film unpolarised. Then r²SCAN relaxed it for up to about eight steps at one k-point, with the channel's inner planes held, and lined up the two sides by the potentials at their atoms. The insulator's edges are medians over 6 cells of the glass alone, which PET-MAD quenched and r²SCAN relaxed. They are from PBE0 with 1/ε∞ of exact exchange, in one snapshot of PET-MAD's zero-point and 300 K vibrations. The channel's edges are HSE06's at r²SCAN's lattice, with the valence edge raised as spin–orbit coupling raises r²SCAN's. The code is our DFT code, but for the channel's lattice and spin–orbit shift and the glass's ε∞, which are VASP's.", "check_against_measurements": {"summary": "This method failed its check, against internal photoemission from one group on 12 channels and photoemission from seven groups on silicon. Between channels, a change in the insulator's conduction edge over the channel's valence edge was 0.68 eV off (root mean square), where 0.5 was allowed and predicting no change gives 0.70. A change of insulator was 0.69 eV off for electrons, against 0.64, and 0.87 for holes, against 0.92. Without silica, both were about twice as far off as predicting no change. Against internal photoemission, the conduction edges of insulators other than silica lay 0.5 eV too low on silicon, on average, and 0.5 eV too high on germanium. Barriers for holes were 0.7 eV too high on average, and Al₂O₃'s and HfO₂'s on silicon 0.9 to 2.3 eV too high. Nine of the alloy channels weren't compared, SiGe among them. The channel's gap, which the barrier for electrons subtracts, is unchecked, as are the density, the permittivity and the bonds.", "properties": {}}, "caveats": ["The potential feels no long-range field, and it sets where the ions near the interface end up, and so the interface's dipole. Melting eight pairs again in r²SCAN moved their mean barriers by up to 0.7 eV, and the standard errors leave that out.", "A stack has a gap if r²SCAN gives it over 0.3 eV at its one k-point. The others are averaged in, and the mean is unsound if they are the majority.", "By our own rule, a cell is partly crystallised if its cations' strongest Bragg peak is over half a perfect crystal's. Glassy ones have 0.15 to 0.4 of it, and some lie between.", "The hybrid's gaps of these glasses can miss those of real films by about 2 eV either way. Silica's is 9.9 eV against a measured 8.9 (Afanas'ev and Stesmans, 2000)."], "against_photoemission": "This very pair wasn't compared. In the check's HfO₂ on Si, the insulator's conduction edge over the channel's valence edge is 0.65 eV below the median of 3 series of measurements (whose values span 0.1 eV), and the barrier for holes is 1.12 eV above the median of 6 series of measurements (whose values span 0.6 eV). In the check's Hf₀.₉Si₀.₁O₂ on Si, the insulator's conduction edge over the channel's valence edge is 0.25 eV below one group's measured value, and the barrier for holes is 0.63 eV above one group's measured value. This design may miss by another amount.", "this_stack": {"electron_barrier_ev": 1.182, "hole_barrier_ev": 4.02, "r2scan_gap_at_one_k_point_ev": 0.865}, "mean_of_all_stacks": {"electron_barrier_ev": 1.719, "hole_barrier_ev": 3.484, "percent_with_a_gap": 80.0}, "partly_crystallised": false, "strongest_bragg_peak_of_the_cations": 0.178, "mean_atom_of_the_channel_faces": {"bonds_to_insulator_anions": 2.0, "bonds_to_insulator_cations": 0.0, "bonds_along_the_face": 0.0, "share_with_under_four_bonds": 0.062}, "largest_force_left_ev_angstrom": 0.152, "quench_ps": 14.1, "structure_from_learned_potential": {"lattice_angstrom": [[10.88, 0.0, 0.0], [0.0, 10.88, 0.0], [0.0, 0.0, 31.674]], "sites_fractional": [["Si", 0.9728, 0.9765, 0.4272], ["Si", 0.2634, 0.262, 0.4298], ["Si", 0.0401, 0.5325, 0.4368], ["Si", 0.2398, 0.7469, 0.4269], ["Si", 0.5494, 0.0286, 0.4354], ["Si", 0.7415, 0.2457, 0.4231], ["Si", 0.4698, 0.4777, 0.4328], ["Si", 0.7722, 0.7709, 0.4216], ["Si", 0.1247, 0.3783, 0.3893], ["Si", 0.3817, 0.118, 0.3917], ["Si", 0.1225, 0.8779, 0.3848], ["Si", 0.3787, 0.6286, 0.3878], ["Si", 0.6193, 0.3827, 0.3866], ["Si", 0.876, 0.1245, 0.3839], ["Si", 0.6285, 0.8843, 0.3848], ["Si", 0.8873, 0.6204, 0.3882], ["Si", 0.0025, 0.2541, 0.3443], ["Si", 0.2542, 0.0021, 0.345], ["Si", 0.0016, 0.7486, 0.3428], ["Si", 0.251, 0.5018, 0.3446], ["Si", 0.4976, 0.2487, 0.345], ["Si", 0.7518, 0.0031, 0.3411], ["Si", 0.5018, 0.7527, 0.3444], ["Si", 0.7524, 0.5022, 0.345], ["Si", 0.125, 0.125, 0.3006], ["Si", 0.375, 0.375, 0.3006], ["Si", 0.125, 0.625, 0.3006], ["Si", 0.375, 0.875, 0.3006], ["Si", 0.625, 0.125, 0.3006], ["Si", 0.875, 0.375, 0.3006], ["Si", 0.625, 0.625, 0.3006], ["Si", 0.875, 0.875, 0.3006], ["Si", 0.0, 0.0, 0.2576], ["Si", 0.25, 0.25, 0.2576], ["Si", 0.0, 0.5, 0.2576], ["Si", 0.25, 0.75, 0.2576], ["Si", 0.5, 0.0, 0.2576], ["Si", 0.75, 0.25, 0.2576], ["Si", 0.5, 0.5, 0.2576], ["Si", 0.75, 0.75, 0.2576], ["Si", 0.125, 0.375, 0.2147], ["Si", 0.375, 0.125, 0.2147], ["Si", 0.125, 0.875, 0.2147], ["Si", 0.375, 0.625, 0.2147], ["Si", 0.625, 0.375, 0.2147], ["Si", 0.875, 0.125, 0.2147], ["Si", 0.625, 0.875, 0.2147], ["Si", 0.875, 0.625, 0.2147], ["Si", 0.0, 0.25, 0.1717], ["Si", 0.25, 0.0, 0.1717], ["Si", 0.0, 0.75, 0.1717], ["Si", 0.25, 0.5, 0.1717], ["Si", 0.5, 0.25, 0.1717], ["Si", 0.75, 0.0, 0.1717], ["Si", 0.5, 0.75, 0.1717], ["Si", 0.75, 0.5, 0.1717], ["Si", 0.125, 0.125, 0.1288], ["Si", 0.375, 0.375, 0.1288], ["Si", 0.125, 0.625, 0.1288], ["Si", 0.375, 0.875, 0.1288], ["Si", 0.625, 0.125, 0.1288], ["Si", 0.875, 0.375, 0.1288], ["Si", 0.625, 0.625, 0.1288], ["Si", 0.875, 0.875, 0.1288], ["Si", 0.0, 0.9992, 0.0863], ["Si", 0.2499, 0.2531, 0.0836], ["Si", 0.0011, 0.4957, 0.0856], ["Si", 0.2469, 0.7576, 0.088], ["Si", 0.4939, 0.001, 0.0834], ["Si", 0.7476, 0.2521, 0.0847], ["Si", 0.5016, 0.4959, 0.0851], ["Si", 0.7485, 0.7473, 0.0851], ["Si", 0.1153, 0.3675, 0.0393], ["Si", 0.3697, 0.1282, 0.038], ["Si", 0.13, 0.8834, 0.0433], ["Si", 0.3629, 0.6222, 0.0492], ["Si", 0.6256, 0.3759, 0.0386], ["Si", 0.8852, 0.1301, 0.0427], ["Si", 0.611, 0.8575, 0.0414], ["Si", 0.8731, 0.619, 0.0436], ["Si", 0.9909, 0.2491, 0.9884], ["Si", 0.2104, 0.0372, 0.9953], ["Si", 0.0199, 0.7334, 0.0072], ["Si", 0.2186, 0.5264, 0.0038], ["Si", 0.5269, 0.2232, 0.9964], ["Si", 0.7222, 0.0217, 0.0174], ["Si", 0.4807, 0.724, 0.9992], ["Si", 0.7833, 0.471, 0.9974], ["O", 0.7584, 0.0271, 0.5623], ["B", 0.9478, 0.8325, 0.9277], ["O", 0.6943, 0.7008, 0.459], ["O", 0.4503, 0.4972, 0.6202], ["O", 0.3012, 0.5477, 0.8739], ["O", 0.7999, 0.6769, 0.6539], ["O", 0.947, 0.4843, 0.569], ["Hf", 0.7078, 0.5219, 0.8903], ["O", 0.1407, 0.6429, 0.4427], ["O", 0.7584, 0.5113, 0.9488], ["O", 0.2447, 0.3924, 0.8047], ["O", 0.4615, 0.7313, 0.8858], ["O", 0.6041, 0.5254, 0.8267], ["O", 0.1169, 0.8261, 0.8028], ["O", 0.6782, 0.2902, 0.7442], ["O", 0.9415, 0.7547, 0.5755], ["Hf", 0.7422, 0.0289, 0.8344], ["Hf", 0.8549, 0.3987, 0.512], ["O", 0.7031, 0.6998, 0.8673], ["B", 0.3909, 0.4488, 0.5102], ["O", 0.6167, 0.3532, 0.6209], ["Hf", 0.0772, 0.1607, 0.7067], ["Hf", 0.7034, 0.2012, 0.5872], ["O", 0.2595, 0.9871, 0.9503], ["O", 0.6653, 0.1452, 0.6585], ["O", 0.8812, 0.1925, 0.7069], ["O", 0.8195, 0.3302, 0.4558], ["B", 0.1354, 0.4465, 0.8241], ["O", 0.2986, 0.4915, 0.9625], ["Hf", 0.7953, 0.0418, 0.6853], ["O", 0.696, 0.861, 0.6806], ["O", 0.6448, 0.8734, 0.8077], ["O", 0.8816, 0.7324, 0.7405], ["O", 0.721, 0.8192, 0.6071], ["Hf", 0.2434, 0.6958, 0.8308], ["Hf", 0.7915, 0.6541, 0.5783], ["O", 0.5028, 0.2532, 0.9473], ["O", 0.0292, 0.0364, 0.4688], ["Hf", 0.6114, 0.311, 0.6844], ["O", 0.2525, 0.1893, 0.7045], ["O", 0.964, 0.2472, 0.9361], ["O", 0.6475, 0.5534, 0.5942], ["Hf", 0.3128, 0.3983, 0.6395], ["O", 0.5277, 0.4655, 0.8964], ["O", 0.1761, 0.4648, 0.5989], ["O", 0.9184, 0.9471, 0.8217], ["Hf", 0.8638, 0.2876, 0.7627], ["O", 0.1137, 0.5663, 0.8177], ["O", 0.9552, 0.811, 0.9696], ["Hf", 0.9123, 0.2538, 0.8773], ["O", 0.2783, 0.0405, 0.531], ["O", 0.0589, 0.1327, 0.8576], ["O", 0.1726, 0.2272, 0.57], ["O", 0.6322, 0.111, 0.9911], ["Hf", 0.5389, 0.1742, 0.8919], ["O", 0.4792, 0.5057, 0.4838], ["B", 0.7362, 0.7858, 0.6482], ["O", 0.5408, 0.9689, 0.4825], ["O", 0.7769, 0.5792, 0.5158], ["Hf", 0.2919, 0.8567, 0.5279], ["O", 0.534, 0.1054, 0.5651], ["Hf", 0.413, 0.5849, 0.9266], ["Hf", 0.9057, 0.9303, 0.5856], ["Hf", 0.967, 0.8763, 0.7659], ["O", 0.3867, 0.2709, 0.8637], ["O", 0.6454, 0.1434, 0.4431], ["O", 0.7293, 0.1636, 0.8837], ["Hf", 0.2203, 0.2145, 0.8387], ["O", 0.076, 0.3573, 0.847], ["O", 0.8238, 0.4092, 0.8668], ["Hf", 0.3572, 0.887, 0.9111], ["O", 0.3685, 0.3679, 0.4345], ["O", 0.883, 0.3617, 0.9966], ["O", 0.0151, 0.5035, 0.4875], ["O", 0.1058, 0.1392, 0.9867], ["Hf", 0.6397, 0.8529, 0.7438], ["O", 0.743, 0.9128, 0.883], ["Hf", 0.0898, 0.9479, 0.8559], ["O", 0.978, 0.269, 0.5296], ["Hf", 0.0238, 0.3198, 0.5926], ["O", 0.4178, 0.3402, 0.5297], ["O", 0.3105, 0.1675, 0.7842], ["O", 0.5613, 0.0992, 0.8268], ["O", 0.3686, 0.2444, 0.6184], ["O", 0.212, 0.2227, 0.4752], ["O", 0.87, 0.8714, 0.4415], ["B", 0.5705, 0.4718, 0.6105], ["O", 0.6765, 0.4874, 0.6987], ["B", 0.7737, 0.7937, 0.8846], ["O", 0.118, 0.6318, 0.9884], ["O", 0.9156, 0.9776, 0.6464], ["B", 0.0897, 0.4197, 0.6847], ["O", 0.4373, 0.3502, 0.6946], ["O", 0.0409, 0.0008, 0.5566], ["O", 0.0755, 0.3142, 0.6594], ["Hf", 0.5423, 0.7228, 0.8271], ["O", 0.0554, 0.272, 0.7547], ["O", 0.4667, 0.3883, 0.7762], ["Hf", 0.3112, 0.32, 0.7428], ["O", 0.2691, 0.0319, 0.8493], ["O", 0.1828, 0.7278, 0.5497], ["O", 0.0457, 0.9922, 0.7275], ["B", 0.7214, 0.6833, 0.5001], ["Hf", 0.5956, 0.9391, 0.541], ["O", 0.2091, 0.8079, 0.8807], ["O", 0.5479, 0.6179, 0.9714], ["Hf", 0.3638, 0.1924, 0.5595], ["Hf", 0.8434, 0.5822, 0.7088], ["O", 0.2985, 0.8159, 0.4677], ["O", 0.8218, 0.4719, 0.7646], ["O", 0.2097, 0.4414, 0.6985], ["O", 0.8767, 0.7504, 0.9043], ["O", 0.7033, 0.7706, 0.5307], ["Hf", 0.1298, 0.5598, 0.5443], ["O", 0.9924, 0.494, 0.6924], ["O", 0.0024, 0.9286, 0.9093], ["O", 0.6123, 0.6723, 0.7582], ["O", 0.2793, 0.5037, 0.5163], ["O", 0.843, 0.1888, 0.8135], ["Hf", 0.1018, 0.1304, 0.5168], ["Hf", 0.4199, 0.015, 0.7993], ["O", 0.7874, 0.9735, 0.7467], ["O", 0.4871, 0.0108, 0.904], ["O", 0.3947, 0.6152, 0.805], ["O", 0.4947, 0.9585, 0.7448], ["O", 0.721, 0.3141, 0.5411], ["O", 0.3835, 0.7719, 0.9617], ["Hf", 0.6274, 0.4795, 0.7642], ["Hf", 0.422, 0.4493, 0.8378], ["O", 0.3918, 0.8413, 0.8173], ["O", 0.8745, 0.2273, 0.6089], ["O", 0.4492, 0.844, 0.5559]]}, "structure_after_r2scan": {"lattice_angstrom": [[10.88, 0.0, 0.0], [0.0, 10.88, 0.0], [0.0, 0.0, 31.674]], "sites_fractional": [["Si", 0.9711, 0.976, 0.4266], ["Si", 0.2648, 0.261, 0.4302], ["Si", 0.04, 0.5337, 0.436], ["Si", 0.2388, 0.7456, 0.4264], ["Si", 0.5479, 0.0277, 0.4334], ["Si", 0.7387, 0.2427, 0.4222], ["Si", 0.4693, 0.4771, 0.4323], ["Si", 0.772, 0.7721, 0.4211], ["Si", 0.1246, 0.3772, 0.3902], ["Si", 0.3807, 0.1174, 0.3917], ["Si", 0.122, 0.8779, 0.3852], ["Si", 0.3784, 0.6278, 0.388], ["Si", 0.619, 0.3827, 0.3866], ["Si", 0.8757, 0.1242, 0.3838], ["Si", 0.628, 0.8834, 0.3842], ["Si", 0.8865, 0.6206, 0.3885], ["Si", 0.0026, 0.254, 0.3442], ["Si", 0.2535, 0.0017, 0.3447], ["Si", 0.0016, 0.7485, 0.3428], ["Si", 0.2505, 0.5009, 0.3447], ["Si", 0.4972, 0.2485, 0.3448], ["Si", 0.7519, 0.0029, 0.3408], ["Si", 0.501, 0.7516, 0.344], ["Si", 0.7524, 0.502, 0.3448], ["Si", 0.125, 0.125, 0.3006], ["Si", 0.375, 0.375, 0.3006], ["Si", 0.125, 0.625, 0.3006], ["Si", 0.375, 0.875, 0.3006], ["Si", 0.625, 0.125, 0.3006], ["Si", 0.875, 0.375, 0.3006], ["Si", 0.625, 0.625, 0.3006], ["Si", 0.875, 0.875, 0.3006], ["Si", 0.0, 0.0, 0.2576], ["Si", 0.25, 0.25, 0.2576], ["Si", 0.0, 0.5, 0.2576], ["Si", 0.25, 0.75, 0.2576], ["Si", 0.5, 0.0, 0.2576], ["Si", 0.75, 0.25, 0.2576], ["Si", 0.5, 0.5, 0.2576], ["Si", 0.75, 0.75, 0.2576], ["Si", 0.125, 0.375, 0.2147], ["Si", 0.375, 0.125, 0.2147], ["Si", 0.125, 0.875, 0.2147], ["Si", 0.375, 0.625, 0.2147], ["Si", 0.625, 0.375, 0.2147], ["Si", 0.875, 0.125, 0.2147], ["Si", 0.625, 0.875, 0.2147], ["Si", 0.875, 0.625, 0.2147], ["Si", 0.0, 0.25, 0.1717], ["Si", 0.25, 0.0, 0.1717], ["Si", 0.0, 0.75, 0.1717], ["Si", 0.25, 0.5, 0.1717], ["Si", 0.5, 0.25, 0.1717], ["Si", 0.75, 0.0, 0.1717], ["Si", 0.5, 0.75, 0.1717], ["Si", 0.75, 0.5, 0.1717], ["Si", 0.125, 0.125, 0.1288], ["Si", 0.375, 0.375, 0.1288], ["Si", 0.125, 0.625, 0.1288], ["Si", 0.375, 0.875, 0.1288], ["Si", 0.625, 0.125, 0.1288], ["Si", 0.875, 0.375, 0.1288], ["Si", 0.625, 0.625, 0.1288], ["Si", 0.875, 0.875, 0.1288], ["Si", 0.0009, 0.999, 0.0866], ["Si", 0.2506, 0.2526, 0.0836], ["Si", 0.0015, 0.4955, 0.0857], ["Si", 0.2471, 0.7574, 0.088], ["Si", 0.4944, 0.0004, 0.0836], ["Si", 0.7475, 0.2523, 0.0849], ["Si", 0.5014, 0.4967, 0.0853], ["Si", 0.7488, 0.7466, 0.0855], ["Si", 0.1179, 0.3686, 0.0391], ["Si", 0.3715, 0.1272, 0.0379], ["Si", 0.1296, 0.8825, 0.0431], ["Si", 0.3637, 0.6229, 0.0488], ["Si", 0.6261, 0.377, 0.0386], ["Si", 0.8866, 0.1303, 0.0434], ["Si", 0.6126, 0.8571, 0.0411], ["Si", 0.8732, 0.6193, 0.0439], ["Si", 0.9932, 0.2476, 0.9901], ["Si", 0.212, 0.0354, 0.9964], ["Si", 0.0198, 0.732, 0.0078], ["Si", 0.2202, 0.5281, 0.0041], ["Si", 0.5298, 0.223, 0.9973], ["Si", 0.7234, 0.0228, 0.0186], ["Si", 0.4825, 0.7239, 0.9998], ["Si", 0.7853, 0.4702, 0.9984], ["O", 0.7573, 0.0245, 0.5628], ["B", 0.9479, 0.8239, 0.9277], ["O", 0.6925, 0.7038, 0.4589], ["O", 0.4523, 0.4962, 0.6212], ["O", 0.3053, 0.539, 0.874], ["O", 0.8049, 0.6707, 0.6546], ["O", 0.9448, 0.4849, 0.5691], ["Hf", 0.713, 0.5161, 0.8911], ["O", 0.1397, 0.644, 0.4442], ["O", 0.7584, 0.5121, 0.9496], ["O", 0.2485, 0.3827, 0.8063], ["O", 0.4548, 0.728, 0.8832], ["O", 0.6097, 0.5163, 0.8263], ["O", 0.1196, 0.8173, 0.8029], ["O", 0.6801, 0.2834, 0.7434], ["O", 0.9438, 0.7525, 0.5748], ["Hf", 0.7466, 0.022, 0.8345], ["Hf", 0.8537, 0.3975, 0.5104], ["O", 0.7013, 0.694, 0.8681], ["B", 0.3911, 0.4509, 0.5098], ["O", 0.6174, 0.3515, 0.6209], ["Hf", 0.0791, 0.1522, 0.7057], ["Hf", 0.7029, 0.1993, 0.5866], ["O", 0.2594, 0.9863, 0.9505], ["O", 0.6662, 0.1418, 0.6582], ["O", 0.8837, 0.182, 0.7076], ["O", 0.8158, 0.3254, 0.456], ["B", 0.1413, 0.4387, 0.826], ["O", 0.2975, 0.4935, 0.9617], ["Hf", 0.7943, 0.0358, 0.6846], ["O", 0.6992, 0.8534, 0.6807], ["O", 0.6507, 0.8651, 0.8075], ["O", 0.8819, 0.7249, 0.7409], ["O", 0.7266, 0.8136, 0.6076], ["Hf", 0.2506, 0.6886, 0.832], ["Hf", 0.7957, 0.6487, 0.577], ["O", 0.5082, 0.2525, 0.9474], ["O", 0.0274, 0.0369, 0.4686], ["Hf", 0.6102, 0.3063, 0.6837], ["O", 0.2548, 0.1798, 0.7058], ["O", 0.9665, 0.2423, 0.9369], ["O", 0.6503, 0.5525, 0.5952], ["Hf", 0.3132, 0.3965, 0.6387], ["O", 0.532, 0.4646, 0.8968], ["O", 0.176, 0.4636, 0.5985], ["O", 0.9213, 0.9393, 0.8214], ["Hf", 0.8665, 0.2803, 0.7621], ["O", 0.1198, 0.5581, 0.8192], ["O", 0.9506, 0.8063, 0.9698], ["Hf", 0.919, 0.2464, 0.8783], ["O", 0.2755, 0.0375, 0.5317], ["O", 0.0644, 0.1236, 0.8576], ["O", 0.1721, 0.2258, 0.57], ["O", 0.6359, 0.1123, 0.9914], ["Hf", 0.5468, 0.1675, 0.8937], ["O", 0.4796, 0.5071, 0.4836], ["B", 0.7412, 0.7788, 0.6483], ["O", 0.5374, 0.9669, 0.4811], ["O", 0.774, 0.5778, 0.5149], ["Hf", 0.2952, 0.855, 0.5272], ["O", 0.5335, 0.1065, 0.5637], ["Hf", 0.4163, 0.5839, 0.9273], ["Hf", 0.905, 0.9276, 0.5853], ["Hf", 0.9708, 0.8681, 0.766], ["O", 0.3952, 0.2625, 0.8645], ["O", 0.6437, 0.1417, 0.4435], ["O", 0.7367, 0.154, 0.8837], ["Hf", 0.2283, 0.2057, 0.8409], ["O", 0.0835, 0.3499, 0.8498], ["O", 0.8275, 0.4003, 0.868], ["Hf", 0.3573, 0.8884, 0.9117], ["O", 0.3701, 0.3658, 0.4363], ["O", 0.8852, 0.3622, 0.9954], ["O", 0.0133, 0.5031, 0.4871], ["O", 0.1077, 0.1369, 0.9871], ["Hf", 0.6444, 0.8464, 0.7438], ["O", 0.7464, 0.9058, 0.8829], ["Hf", 0.0925, 0.9387, 0.8558], ["O", 0.9786, 0.2695, 0.5292], ["Hf", 0.0228, 0.3191, 0.5914], ["O", 0.4168, 0.3444, 0.5309], ["O", 0.3129, 0.1594, 0.7853], ["O", 0.5645, 0.0889, 0.8282], ["O", 0.3687, 0.2439, 0.6171], ["O", 0.2179, 0.2213, 0.4768], ["O", 0.8683, 0.8722, 0.4423], ["B", 0.5723, 0.4709, 0.6109], ["O", 0.6776, 0.482, 0.6984], ["B", 0.7752, 0.7863, 0.8847], ["O", 0.1185, 0.6321, 0.9883], ["O", 0.9179, 0.9762, 0.6464], ["B", 0.0909, 0.4114, 0.6842], ["O", 0.4363, 0.343, 0.6948], ["O", 0.0383, 0.0022, 0.5571], ["O", 0.0777, 0.3068, 0.6588], ["Hf", 0.5455, 0.7159, 0.8266], ["O", 0.0586, 0.2678, 0.753], ["O", 0.4685, 0.3797, 0.7764], ["Hf", 0.3102, 0.3129, 0.7431], ["O", 0.2777, 0.0233, 0.8514], ["O", 0.1868, 0.727, 0.5502], ["O", 0.0523, 0.9857, 0.7293], ["B", 0.7202, 0.6839, 0.4996], ["Hf", 0.5952, 0.94, 0.5388], ["O", 0.2118, 0.8023, 0.8807], ["O", 0.5491, 0.6169, 0.9716], ["Hf", 0.3622, 0.1924, 0.5578], ["Hf", 0.8457, 0.5745, 0.7087], ["O", 0.2984, 0.815, 0.4674], ["O", 0.8231, 0.4645, 0.7643], ["O", 0.2102, 0.4338, 0.6985], ["O", 0.8784, 0.7407, 0.9039], ["O", 0.7055, 0.7711, 0.5307], ["Hf", 0.1297, 0.561, 0.5434], ["O", 0.9936, 0.4862, 0.6916], ["O", 0.0041, 0.9185, 0.9087], ["O", 0.6115, 0.6658, 0.7586], ["O", 0.2783, 0.5048, 0.5155], ["O", 0.8474, 0.182, 0.8127], ["Hf", 0.1008, 0.1291, 0.5159], ["Hf", 0.4251, 0.009, 0.7985], ["O", 0.7919, 0.9661, 0.7463], ["O", 0.4936, 0.0065, 0.907], ["O", 0.3988, 0.6057, 0.805], ["O", 0.5056, 0.9594, 0.7443], ["O", 0.7222, 0.3139, 0.5415], ["O", 0.388, 0.7721, 0.961], ["Hf", 0.6282, 0.4728, 0.7642], ["Hf", 0.4269, 0.4417, 0.8388], ["O", 0.3955, 0.8336, 0.8134], ["O", 0.874, 0.2262, 0.6088], ["O", 0.4524, 0.8441, 0.5555]]}, "definitions": "The barrier for holes is the channel's valence edge less the insulator's, and that for electrons is the insulator's conduction edge less the channel's. By our own rule, the glass's valence edge passes over one filled level for every 20 anions, which in oxides usually puts it 0.2 to 0.7 eV under the highest, and with nitrogen can put it further. Its conduction edge passes over up to as many empty levels that are spread over fewer than ten atoms.", "run_times": ["r²SCAN and HSE06 on the channel's crystal in our DFT code (8 atoms): 26 s on 16 vCPUs (Intel Xeon).", "melt, quench and vibrations of the glass with PET-MAD, 6 runs (116 atoms): 1,076 to 4,463 s each on 4 vCPUs (AMD EPYC, Intel Xeon).", "r²SCAN relaxation of the glass in our DFT code, 6 runs (116 atoms): 196 to 1,174 s each on 16 vCPUs (AMD EPYC, Intel Xeon).", "levels of the glass in our DFT code, once with HSE06 and twice with dielectric-dependent PBE0, 6 runs (116 atoms): 834 to 1,668 s each on 16 vCPUs (Intel Xeon).", "melt and quench of the insulator on the channel with PET-MAD, 10 runs (220 atoms): 601 to 1,314 s each on 16 vCPUs (AMD EPYC, Intel Xeon).", "r²SCAN relaxation of the stack in our DFT code, 10 runs (220 atoms): 128 to 435 s each on 16 vCPUs (AMD EPYC, Intel Xeon)."]}